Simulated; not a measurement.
{"formula": "Ba2CrO4", "space_group": "P2_1/m", "property": "effective masses", "method": {"name": "r²SCAN+U without spin–orbit coupling or phonons, as the bare bands' conductivity masses, averaged over each edge's carriers at 300 K", "program": "The DFT code and BoltzTraP2 26.3.1"}, "notes": ["A carrier's mass is the harmonic mean over directions.", "The distance to the next band is the least at one k-point, among the states within 0.1 eV of the edge.", "The moments are held in their order, which a real crystal may have lost at 300 K. Another order, even of nearly the same energy, can halve or double a heavy mass.", "These masses can depend strongly on the U, and with the same U two codes differed by a quarter in one of our tests. Real carriers in such a crystal may hop as small polarons, which are left out.", "Coordinates of k are in the reciprocal axes of the conventional cell.", "The remaining notes are on the crystal's structure and ground state.", "In our tests on oxides, the gap in r²SCAN with a U missed measured ones by 0.5 eV on average, and was about as often too wide as too narrow.", "r²SCAN+U can choose the wrong magnetic order, or give one to a crystal that really has none."], "caution": "Some of these results are doubtful; see the notes after them.", "structure": {"cell": {"a": 5.534, "b": 5.999, "c": 7.559, "beta": 106.63}, "sites": [["Ba", "2e", 0.1264, 0.25, 0.1155], ["Ba", "2e", 0.7939, 0.25, 0.5021], ["Cr", "2e", 0.3773, 0.25, 0.7445], ["O", "2e", 0.3015, 0.25, 0.4925], ["O", "2e", 0.7078, 0.25, 0.8279], ["O", "4f", 0.2093, 0.0178, 0.7893]], "relaxed_in": "r²SCAN+U (U = 1 eV on Cr)", "starting_structure": "a calculated one from the Alexandria database"}, "values": {"electron_mass_mₑ": 4.3, "electron_masses_by_direction_mₑ": {"at 2° from a": 1.8, "at 2° from the normal to the ab plane": 13, "along b": 24}, "electron_density_of_states_mass_mₑ": 4.9, "effective_density_of_conduction_states_at_300_K_per_cm3": 2.7e+20, "conduction_bottom_at": "zone-boundary point k = (0.5, 0.5, −0.5)", "distance_to_the_next_conduction_band_of_its_spin_eV": 0.16, "hole_mass_mₑ": 10, "hole_masses_by_direction_mₑ": {"at 3° from a": 5.4, "along b": 14, "at 3° from the normal to the ab plane": 32}, "hole_density_of_states_mass_mₑ": 9.6, "effective_density_of_valence_states_at_300_K_per_cm3": 7.5e+20, "valence_top_at": "zone-boundary point k = (0.5, 0.5, 0)", "distance_to_the_next_valence_band_of_its_spin_eV": 0.15}, "ground_state": {"method": "r²SCAN+U", "program": "dft", "energy_above_hull_meV_per_atom": 76, "magnetic_order": "antiferromagnetic", "kind_of_order_is_decided_in_this_method": false}, "notes_on_the_results": {"notes": ["The gap of these bands, 1.91 eV, is well under HSE06's, 3.46, but HSE06 can overstate the gaps of such compounds, so either may be the nearer.", "The remaining notes are on the crystal's structure and ground state.", "The crystal lies 76 meV per atom above another structure of this formula, one from the Materials Project in space group Pnma.", "The magnetic order is undecided, since the lowest states are too close to rank with confidence.", "The gap depends on the order: in r²SCAN+U and on the same k-points, another state, with a net moment of 2.0 μB per formula unit, has a gap that is 0.11 eV narrower."], "on_the_method": {"known_error": "We have no test on magnets or on bands as narrow as its electrons' and holes', whose masses depend strongly on the functional and the U, and whose real carriers often hop as small polarons."}}, "run_times": {"this_property": ["r²SCAN+U single point with band energies, 5 runs (14 atoms, 160 k-points, spin-polarised): from 31 s (bands at 78 k-points) to 1.8 min (bands at 259 k-points) on 16 vCPUs, summing to 4.6 min.", "BoltzTraP2, band interpolation and Boltzmann transport (14 atoms, 10 bands, 341 irreducible k-points): 7 s on 4 vCPUs (AMD EPYC).", "Together these used 75 vCPU-minutes."]}}